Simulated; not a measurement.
{"formula": "Cs3SbS3", "space_group": "P2_13", "property": "surface energy and band edges", "of": {"face": "(2 1 0)", "termination": "Cs, with 2 S at 0.35 Å beneath it as cut"}, "method": {"name": "r²SCAN+rVV10 on a slab, with HSE06 for the band edges that are marked so", "program": "dft", "known_error": "In our tests on ten faces, ionisation energies were on average 0.4 eV off in HSE06 and 0.8 in r²SCAN, and up to 1.1 and 1.7 too low (MgO), and seven faces' affinities 0.3 and 0.4 eV off on average, and up to 0.9 and 1.2; the surface energy is untested."}, "notes": ["The band edges given are the crystal's own.", "The surface stress is rough: in our test on one face of a metal, it went from 0.8 to 1.9 N/m with the mesh and the thickness.", "The cut breaks 10.3 Cs–S (3.41 to 3.88 Å) and 0.9 Sb–S (2.43 Å) bonds per nm², for the two new faces together.", "The slab is bare and stoichiometric. A learned potential (PET-OMat) chose its cut and starting positions, from which r²SCAN+rVV10 relaxed it, with its middle held. A reconstruction may have been missed.", "The values leave out spin–orbit coupling.", "The remaining notes are on the crystal's structure and ground state.", "The gap in r²SCAN+rVV10 is typically 20 to 30% too narrow, by our tests."], "caution": "Some of these results are doubtful; see the notes after them.", "values": {"surface_energy_J_per_m2": 0.37, "ionisation_energy_eV": 4.09, "electron_affinity_eV": 1.13, "ionisation_energy_hse06_eV": 4.39, "electron_affinity_hse06_eV": 0.86, "work_function_eV": 2.68, "gap_at_face_eV": 0.0, "tensile_surface_stress_averaged_over_directions_N_per_m": 0.0, "outer_atoms_move_out_from_slab_middle_A": {"Cs": 0.26}}, "structure": {"cell": {"a": 10.214}, "sites": [["Cs", "4a", 0.0595, 0.0595, 0.0595], ["Cs", "4a", 0.5636, 0.5636, 0.5636], ["Cs", "4a", 0.8197, 0.8197, 0.8197], ["Sb", "4a", 0.279, 0.279, 0.279], ["S", "12b", 0.0515, 0.2582, 0.3467]], "relaxed_in": "r²SCAN+rVV10", "starting_structure": "a calculated one from the Materials Project", "slab": {"atoms": 140, "thickness_A": 22.8, "surface_cell": {"a": 10.21, "b": 22.84, "gamma": 90.0}}}, "ground_state": {"method": "r²SCAN+rVV10", "program": "dft", "energy_above_hull_meV_per_atom": 0, "magnetic_order": "none"}, "notes_on_the_results": {"notes": ["Relaxing forms new Sb–S bonds of 2.49 Å in place of severed ones.", "It moves S atoms by up to 2.3 Å, so the values are of a face that has rearranged, and may no longer end as it was cut.", "The face has states of its own at the Fermi level. Moments or a larger reconstruction could open a gap and lower the energy.", "HSE06 was run on a mesh that is coarse for a slab with no gap, so its band edges are less sure.", "Another cut of this face, which the learned potential puts about as low or lower, wasn't calculated to the end or failed a check.", "The remaining notes are on the crystal's structure and ground state.", "Learned potentials relaxed some other structures of this formula and put them higher, and DFT didn't calculate them, so one may still be lower."]}, "run_times": {"this_property": ["The learned potential PET-OMat, first guess at the structure, which DFT may not use (28 atoms): 16 s on 4 vCPUs (Intel Xeon).", "The learned potential PET-OMat, screening and relaxations of candidate slabs, 4 runs (at most 128 atoms): from 1.9 min (1 face) to 7.8 min (8 faces) on 16 vCPUs (AMD EPYC), summing to 16 min.", "r²SCAN+rVV10 relaxation in a fixed cell, 7 runs (cell with vacuum): from 52 s (56 atoms, 4 k-points, 5 steps) to 3.4 min (84 atoms, 8 k-points, 6 steps) on 16 vCPUs, summing to 13 min.", "r²SCAN+rVV10 relaxation in a fixed cell (140 atoms, 8 k-points, cell with vacuum, 12 steps): 7.7 min on 32 vCPUs (AMD EPYC).", "r²SCAN+rVV10 single point, 5 runs: from 22 s (28 atoms, 12 k-points) to 2.2 min (56 atoms, 4 k-points, cell with vacuum) on 4 vCPUs, summing to 5.0 min.", "r²SCAN+rVV10 single point, 11 runs: from 36 s (56 atoms, 4 k-points, cell with vacuum) to 4.7 min (84 atoms, 16 k-points, cell with vacuum) on 16 vCPUs, summing to 20 min.", "r²SCAN+rVV10 single point, 2 runs (cell with vacuum): 3 s (56 atoms, 4 k-points) and 4 s (84 atoms, 2 k-points) on one H100 GPU.", "r²SCAN+rVV10 single point (140 atoms, 18 k-points, cell with vacuum): 5.3 min on 32 vCPUs (AMD EPYC).", "r²SCAN+rVV10 single point with band energies, 3 runs: from 10 s (28 atoms, 3×3×3 k-mesh, bands at 1 k-point) to 3.2 min (84 atoms, 4 k-points, bands at 12 k-points, cell with vacuum) on 16 vCPUs (AMD EPYC), summing to 6.0 min.", "r²SCAN+rVV10 single point with band energies (140 atoms, 18 k-points, bands at 9 k-points, cell with vacuum): 7.2 min on 32 vCPUs (AMD EPYC).", "r²SCAN+rVV10 single point with band energies (28 atoms, 2×2×2 k-mesh, bands at 1 k-point): 22 s on 4 vCPUs (AMD EPYC).", "HSE06 single point with band energies (28 atoms, 3×3×3 k-mesh, bands at 2 k-points): 57 s on 32 vCPUs (AMD EPYC).", "HSE06 single point, 2 runs (cell with vacuum): 3.1 min (56 atoms, 4 k-points) and 5.7 min (84 atoms, 2 k-points) on 16 vCPUs (AMD EPYC).", "Together these used 29 vCPU-hours and 8 s of an H100.", "These runs were for 6 cuts of its faces together."]}}